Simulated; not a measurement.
{"formula": "ZnSiN2", "space_group": "Pna2_1", "property": "relaxed structure and ground state", "method": {"name": "PBEsol", "program": "dft", "in_general": "The crystal is relaxed with density functional theory in a plane-wave PAW code, using PBEsol, a GGA functional, with spin. DFT starts from a learned potential's guess (PET-MAD or PET-OMat) where that lies near the starting structure, and from the starting structure too where the guess goes far. A few collinear magnetic orders are tried wherever a moment survives, and the relaxation keeps the starting symmetry unless such an order lowers it. All this is at 0 K, for perfectly ordered crystals, without zero-point energy, spin–orbit coupling, a Hubbard U or long-range dispersion forces."}, "values": {"volume_Å3_per_atom": 10.25, "density_g_per_cm3": 4.92, "formation_energy_eV_per_atom": -0.901, "band_gap_eV": 3.4, "least_direct_gap_eV": 3.6, "magnetic_order": "none"}, "structure": {"cell": {"a": 5.237, "b": 6.235, "c": 5.024}, "sites": [["Zn", "4a", 0.0841, 0.1245, 0], ["Si", "4a", 0.0734, 0.6251, 0], ["N", "4a", 0.0568, 0.6003, 0.3472], ["N", "4a", 0.1064, 0.1504, 0.4031]], "relaxed_in": "PBEsol", "starting_structure": "a calculated one from the Materials Project", "before_relaxation": {"space_group": "Pna2_1", "cell": {"a": 5.239, "b": 6.252, "c": 5.025}, "sites": [["Zn", "4a", 0.0835, 0.1244, 0], ["Si", "4a", 0.0727, 0.6251, 0.0006], ["N", "4a", 0.0557, 0.5985, 0.3462], ["N", "4a", 0.108, 0.1522, 0.4054]]}}, "notes_on_the_results": {"notes": ["Relaxed ZnSiN₂: space group Pna2_1, 16 atoms in the primitive cell, 10.25 Å³ per atom, 4.92 g/cm³", "Neighbours: Zn has 4 N (1 at 2.02, 1 at 2.03 and 2 at 2.04 Å) [ZnN₄ tetrahedron, angles 105 to 116°]. Si has 4 N (1 at 1.74, 2 at 1.75 and 1 at 1.76 Å) [SiN₄ tetrahedron]. N1 has 2 Si at 1.74 and 1.75 Å (122° apart) and 2 Zn at 2.02 and 2.04 Å. N2 has 2 Si at 1.75 and 1.76 Å (120° apart) and 2 Zn at 2.03 and 2.04 Å. The shortest Zn–Si distance is 3.00 Å, Si–Si 3.05 Å and Zn–Zn 3.05 Å.", "Formation energy: −0.901 eV per atom, from hcp Zn (space group P6_3/mmc), Si (space group Fd-3m) and N₂ molecules.", "Magnetism: no moments survive from a start with parallel spins.", "Band gap (PBEsol): 3.40 eV, indirect, from the zone-boundary point k = (0, 0.5, 0.5) to Γ. The least direct gap is 3.60 eV, at Γ. Here k is in the reciprocal axes of the conventional cell."]}, "run_times": {"this_calculation": ["PBEsol single point, 2 runs (16 atoms): 10 s (72 k-points, spin-polarised) and 12 s (240 k-points) on 4 vCPUs (AMD EPYC).", "PBEsol relaxation (16 atoms, 72 k-points, 5 steps): 12 s on 4 vCPUs (AMD EPYC).", "PBEsol single point with band energies, 4 runs (16 atoms, 72 k-points): from 9 s (bands at 10 k-points) to 12 s (bands at 93 k-points) on 4 vCPUs (AMD EPYC), summing to 41 s.", "Together these used 5.0 vCPU-minutes."]}}